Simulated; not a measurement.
{"formula": "CeMoBO6", "space_group": "P2_1/c", "property": "magnetic ground state among collinear orders", "method": {"name": "r²SCAN+U (U = 1 eV on Ce and 2.7 eV on Mo)", "program": "dft", "known_error": "On oxides and halides of Ce and uranium we have tested it on only two measured magnets, which are too few to give its error."}, "notes": ["The moments are spins alone, and a site's is that within a sphere whose radius is about 0.4 of its atom's shortest bond.", "The electrons with a U may settle in several states, and this is the lowest that a search found in this cell. The moment on Ce is the spin alone, without the orbital moment, which opposes the spin and is usually larger.", "In our tests on UO₂, CeO₂ and CeF₃, the gap in r²SCAN+U was about 1 to 3 eV too narrow (against the measured gaps in Chen and Kaltsoyannis, J. Phys. Chem. C 126, 11426, 2022; Lukens et al., Chemical Science, 2023; and Itoh et al., Journal of Luminescence, 2009)."], "caution": "Some of these results are doubtful; see the notes after them.", "structure": {"cell": {"a": 10.28, "b": 4.15, "c": 11.983, "beta": 116.47}, "sites": [["Ce", "4e", 0.1969, 0.2123, 0.032], ["Mo", "4e", 0.3544, 0.6944, 0.8185], ["B", "4e", 0.0027, 0.6649, 0.8085], ["O", "4e", 0.0028, 0.7299, 0.4135], ["O", "4e", 0.0308, 0.1603, 0.2999], ["O", "4e", 0.2579, 0.7174, 0.1515], ["O", "4e", 0.2638, 0.7214, 0.4119], ["O", "4e", 0.3374, 0.226, 0.3008], ["O", "4e", 0.4584, 0.2299, 0.1066]], "relaxed_in": "r²SCAN+U (U = 1 eV on Ce and 2.7 eV on Mo)", "starting_structure": "a measured one from the Crystallography Open Database"}, "values": {"magnetic_order": "ferromagnetic", "kind_of_order_is_decided_in_this_method": false, "net_moment_μB_per_formula_unit": 1.0, "magnetisation_T": 0.1, "site_moments_μB": {"Ce": 0.95}, "list_of_orders": [{"order": "spins opposed in 1/3 of the Ce–Ce pairs at 4.15 Å, none at 6.00 Å and none at 6.84 Å", "energy_meV_per_magnetic_atom": -0.4}, {"order": "spins opposed in all of the Ce–Ce pairs at 4.15 Å, half at 6.00 Å and none at 6.84 Å", "energy_meV_per_magnetic_atom": -0.4}, {"order": "spins opposed in none of the Ce–Ce pairs at 4.15 Å, all at 6.00 Å and all at 6.84 Å", "energy_meV_per_magnetic_atom": -0.4}, {"order": "spins opposed in 2/3 of the Ce–Ce pairs at 4.15 Å, half at 6.00 Å and none at 6.84 Å", "energy_meV_per_magnetic_atom": -0.4}, {"order": "parallel spins", "energy_meV_per_magnetic_atom": 0}]}, "ground_state": {"method": "r²SCAN+U", "program": "dft", "energy_above_hull_meV_per_atom": 5}, "notes_on_the_results": {"notes": ["By their coarse meshes of k-points, the list's energies can be several meV off.", "The lowest orders that were compared lie within 1 meV per magnetic atom of each other, so in this method the crystal would order only below about 10 K, if at all, unless other pairs of spins couple more strongly.", "One compound that might be among its lowest competing phases, CeMo₁₆O₄₄ (space group R-3, with 61 atoms in its primitive cell), went uncalculated, so the energy above the hull may be too low.", "The magnetic order is undecided, since the lowest states are too close to rank with confidence. One of them has opposed spins and no net moment, and the values are for another.", "This is the lowest state found from 15 collinear starts. The list's distances and energies, per Ce, are from rougher runs with fewer k-points, on the structure relaxed from parallel spins. With the full k-points, and relaxed only where that promised a gain, the best other state lies within 0.1 meV per Ce of it. The list leaves out further states, from −0.4 up."]}}